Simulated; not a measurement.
{"formula": "In2GeS4", "space_group": "C2/m", "property": "Seebeck coefficient against doping and temperature", "of": {"carriers": "holes"}, "method": {"name": "Boltzmann equation at a constant relaxation time, on r²SCAN's bands with spin–orbit coupling", "program": "The DFT code and BoltzTraP2 26.3.1", "known_error": "In our tests on 18 doped crystals with gaps under 1 eV in r²SCAN, it missed 76 measured coefficients by 24 μV/K in the median, and nine in ten by under 100."}, "notes": ["BoltzTraP2 interpolated the bands from 597 k-points that symmetry leaves distinct, and misses further points near the edges by about 1 meV.", "Each mass is that of one parabolic band with as many holes and the same conductivity or Seebeck coefficient. Those are of the holes alone, and count the undoped crystal's own among them.", "The values without an axis are for grains of all orientations side by side. In so low a symmetry the axes are the conductivity's principal ones, which are found anew at each doping and temperature.", "While one sign of carrier conducts, the coefficient depends on how the relaxation time changes with energy, and not on its length. The second set of values has scattering in proportion to the density of states, which in doped crystals missed measurements by more, nearly always falling short, and sometimes had the wrong sign.", "The highest power factor is sought among the dopings of 10¹⁷ to 10²¹ per cm³ that give the coefficient the carriers' own sign, and leave the Fermi level within 0.5 eV of the gap.", "Doping only moves the Fermi level in the static crystal's bands, which is crude at 10²¹ per cm³. Phonon drag and polarons are left out, and whether the crystal can be so doped or so heated isn't calculated."], "caution": "Some of these results are doubtful; see the notes after them.", "values": {"net_doping_per_cm3": [1e+18, 1e+19, 1e+20, 1e+21], "seebeck_coefficient_microvolt_per_K": {"300 K": [542, 346, 166, 45], "600 K": [631, 438, 245, 86], "900 K": [171, 467, 293, 116]}, "seebeck_coefficient_with_scattering_by_density_of_states_microvolt_per_K": {"300 K": [474, 280, 116, 14], "600 K": [564, 380, 192, 48], "900 K": [-91, 388, 241, 78]}, "seebeck_coefficient_by_axis_microvolt_per_K": {"best conducting": {"300 K": [544, 348, 167, 40], "600 K": [628, 435, 241, 90], "900 K": [202, 463, 286, 120]}, "second": {"300 K": [538, 342, 163, 48], "600 K": [632, 438, 246, 78], "900 K": [271, 475, 295, 108]}, "third": {"300 K": [553, 357, 175, 61], "600 K": [640, 460, 268, 110], "900 K": [-240, 439, 320, 140]}}, "conductivity_over_relaxation_time_1e18_per_ohm_m_s": {"300 K": [0.064, 0.63, 6.1, 48], "600 K": [0.057, 0.57, 5.5, 46], "900 K": [0.14, 0.53, 5.0, 43]}, "conductivity_over_relaxation_time_by_axis_1e18_per_ohm_m_s": {"best conducting": {"300 K": [0.091, 0.91, 8.9, 68], "600 K": [0.082, 0.82, 8.0, 65], "900 K": [0.19, 0.74, 7.1, 61]}, "second": {"300 K": [0.089, 0.89, 8.4, 67], "600 K": [0.079, 0.78, 7.6, 63], "900 K": [0.17, 0.73, 7.0, 58]}, "third": {"300 K": [0.01, 0.1, 1.0, 10], "600 K": [0.01, 0.1, 1.0, 11], "900 K": [0.056, 0.11, 1.0, 11]}}, "undoped_seebeck_coefficient_microvolt_per_K": {"600 K": -106, "900 K": -68}, "undoped_seebeck_coefficient_with_scattering_by_density_of_states_microvolt_per_K": {"600 K": -426, "900 K": -266}, "undoped_seebeck_coefficient_by_axis_microvolt_per_K": {"best conducting": {"600 K": -86, "900 K": -31}, "second": {"600 K": 72, "900 K": 43}, "third": {"600 K": -566, "900 K": -408}}, "undoped_conductivity_over_relaxation_time_1e18_per_ohm_m_s": {"600 K": 0.0059, "900 K": 0.13}, "undoped_conductivity_over_relaxation_time_by_axis_1e18_per_ohm_m_s": {"best conducting": {"600 K": 0.0084, "900 K": 0.18}, "second": {"600 K": 0.0065, "900 K": 0.15}, "third": {"600 K": 0.0029, "900 K": 0.07}}, "undoped_carriers_of_each_sign_per_cm3": {"600 K": 4.3e+16, "900 K": 1.1e+18}, "fermi_level_below_the_valence_band_top_eV": {"300 K": [-0.1, -0.03, 0.04, 0.22], "600 K": [-0.25, -0.13, 0.0, 0.2], "900 K": [-0.39, -0.25, -0.07, 0.18]}, "conductivity_mass_in_electron_masses": {"300 K": [0.44, 0.45, 0.46, 0.58], "600 K": [0.49, 0.5, 0.51, 0.61], "900 K": [0.55, 0.55, 0.56, 0.65]}, "seebeck_mass_in_electron_masses": {"300 K": [1.5, 1.5, 1.5, 1.5], "600 K": [1.5, 1.5, 1.5, 1.5], "900 K": [1.5, 1.5, 1.5, 1.4]}, "highest_power_factor_over_relaxation_time_1e10_W_per_m_K2_s": {"300 K": 17, "600 K": 41, "900 K": 64}, "doping_at_that_power_factor_per_cm3": {"300 K": 1e+20, "600 K": 3e+20, "900 K": 5e+20}, "seebeck_coefficient_at_that_power_factor_microvolt_per_K": {"300 K": 140, "600 K": 152, "900 K": 162}, "gap_of_these_bands_eV": 0.77}, "structure": {"cell": {"a": 13.735, "b": 3.85, "c": 6.51, "beta": 114.57}, "sites": [["In", "4i", 0.2741, 0, 0.2865], ["Ge", "2a", 0, 0, 0], ["S", "4i", 0.1263, 0, 0.4474], ["S", "4i", 0.3612, 0, 0.007]], "relaxed_in": "r²SCAN", "starting_structure": "a calculated one from the Alexandria database"}, "ground_state": {"method": "r²SCAN", "program": "dft", "energy_above_hull_meV_per_atom": 80, "magnetic_order": "none"}, "notes_on_the_results": {"notes": ["The undoped crystal's own electrons and holes change the coefficient by 10 μV/K or more up to 10¹⁹ per cm³ at 900 K, and the second set's often at heavier doping and lower temperature too. Those values hang on the gap, and on giving electrons and holes the same relaxation time. r²SCAN usually makes a gap too narrow. HSE06 gives these bands a gap of 1.15 eV.", "The bands have a gap of 0.77 eV, against a gap of 0.77 eV without spin–orbit coupling.", "Within 0.3 eV of their top, the valence bands have maxima at a point near k = (0, 0.23, 0.5) (2 valleys) and at the zone-boundary point k = (1, 0, −0.5) (one valley, 0.01 eV lower). Here k is in the reciprocal axes of the conventional cell. Valleys with a barrier of under 15 meV between them count as one.", "The undoped values hang on the gap, and the coefficient above all on the assumption that electrons and holes have the same relaxation time. At 600 K they hold only for a perfect crystal, since a real one's defects can outnumber so few carriers. At 300 K the gap is too wide for the sums to give them.", "The remaining notes are on the crystal's structure and ground state.", "Another structure of this formula, one built by analogy with a form of PbIn₂S₄, in space group Pnma, lies 38 meV per atom below the crystal.", "At its size, the gap in r²SCAN is typically 20 to 40% too narrow, by our tests, and can be under half the real one."]}, "run_times": {"this_property": ["r²SCAN+SOC single point with band energies, 3 runs (7 atoms, 135 k-points): from 16 s (bands at 72 k-points) to 52 s (bands at 266 k-points) on 16 vCPUs (Intel Xeon), summing to 1.7 min.", "BoltzTraP2, band interpolation and Boltzmann transport (7 atoms, 4 bands, 597 irreducible k-points): 5 s on 4 vCPUs (AMD EPYC).", "BoltzTraP2, band interpolation and search for valleys (7 atoms, 4 bands, 597 irreducible k-points): 4 s on 4 vCPUs (AMD EPYC).", "Together these used 27 vCPU-minutes."]}}